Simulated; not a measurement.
{"material": "amorphous Dy₀.₇Hf₀.₃O₁.₂N₀.₃ on GaN", "family": "amorphous insulators on GaN and silicon carbide", "design": {"channel": "GaN", "host": "Dy", "guest": "Hf", "share": 0.3, "nitrogen": 0.2}, "what": "one periodic stack of amorphous Dy₀.₇Hf₀.₃O₁.₂N₀.₃ and GaN(0001), with two interfaces", "formula": "Dy30Ga120Hf13H18N134O59", "method": "Quenched from the melt with the learned potential PET-MAD, and partly relaxed in r²SCAN (our DFT code) with the channel's inner planes held. The barriers use this stack's line-up, HSE06 edges for the channel, and dielectric-dependent PBE0 edges for the vibrating glass. The channel is two mirrored halves, whose backs are capped with hydrogen and face each other across a gap.", "check_against_measurements": {"summary": "Barriers for holes were compared with 18 photoemission values from three groups, mostly of simple oxides on GaN. A change of insulator within one group's values was 0.63 eV off, against 1.03 eV for predicting no change, but among the metal oxides alone it was hardly better than predicting no change. Barriers for electrons failed the same check (1.6 eV off, no better than no change), and oxynitrides, the interface's own dipole and the other properties are unchecked.", "properties": {"barrier for holes": {"bar": "missed, with an error in a change of 0.63 eV, where 0.5 was allowed and predicting no change gives 1.03", "least_change_taken_as_resolved": "0.65 eV"}}, "failed": {"barrier for electrons": "an error in a change of 1.63 eV, against a bar of 0.50 and 1.60 for predicting no change"}}, "known_limit": "Against 12 measured cases on GaN and SiC, ten of this method's conduction edges were within about 0.8 eV, as often high as low. MgO's was about 3 eV too low, and that of an oxide of Al and Ti 1.5 eV too high. So a change in the barrier for electrons between insulators was no better than predicting none. Where our DFT code holds a lanthanide's 4f shell in the core, it uses pslibrary's PAW files with an added f projector. That projector was set by agreement with VASP, so a repeat in VASP isn't wholly independent.", "caveats": ["The learned potential treated Dy as Y. DFT has Dy with its 4f shell in the core, so the edges leave out any 4f levels.", "By our own rule, a cell is partly crystallised if its cations' strongest Bragg peak is over half a perfect crystal's. Glassy ones have 0.15 to 0.4 of it, and some lie between.", "The hybrid's gaps of these glasses can miss those of real films by about 2 eV either way. Silica's is 9.9 eV against a measured 8.9 (Afanas'ev and Stesmans, 2000), and MgO's barriers on GaN are 2.3 eV for holes and 0.1 for electrons, against a measured 1.2 and 2.8 (Supardan and colleagues, 2019)."], "quench_ps": 13.8, "partly_crystallised": false, "strongest_bragg_peak_of_the_cations": 0.288, "barriers_ev": {"electrons": 1.026, "holes": 0.057}, "r2scan_gap_at_one_k_point_ev": 1.379, "largest_force_left_ev_angstrom": 0.069, "structure_from_learned_potential": {"lattice_angstrom": [[9.567, 5.524, 0.0], [-9.567, 5.524, 0.0], [0.0, 0.0, 48.205]], "sites_fractional": [["Ga", 0.0052, 0.5032, 0.5823], ["Ga", 0.166, 0.8339, 0.5819], ["Ga", 0.9954, 0.0033, 0.5831], ["Ga", 0.1651, 0.3346, 0.5828], ["Ga", 0.3354, 0.6698, 0.5836], ["Ga", 0.3285, 0.163, 0.5815], ["Ga", 0.4975, 0.4998, 0.5816], ["Ga", 0.6645, 0.8361, 0.5827], ["Ga", 0.4974, 0.0003, 0.5846], ["Ga", 0.6652, 0.3329, 0.581], ["Ga", 0.8354, 0.6702, 0.5818], ["Ga", 0.8289, 0.171, 0.5794], ["N", 0.1703, 0.6697, 0.5689], ["N", 0.3324, 0.9996, 0.5688], ["N", 0.1634, 0.1677, 0.5692], ["N", 0.3317, 0.5013, 0.5696], ["N", 0.4985, 0.8345, 0.5693], ["N", 0.4969, 0.3328, 0.5693], ["N", 0.6654, 0.6671, 0.5693], ["N", 0.8307, 0.0021, 0.5691], ["N", 0.6608, 0.1664, 0.5677], ["N", 0.8345, 0.5012, 0.5693], ["N", 0.9997, 0.8384, 0.5692], ["N", 0.0014, 0.3359, 0.5684], ["Ga", 0.1677, 0.6672, 0.5284], ["Ga", 0.334, 0.9997, 0.5285], ["Ga", 0.166, 0.1668, 0.5284], ["Ga", 0.3329, 0.5005, 0.5285], ["Ga", 0.4995, 0.8337, 0.5288], ["Ga", 0.4995, 0.3331, 0.5282], ["Ga", 0.6666, 0.6669, 0.5284], ["Ga", 0.833, 0.9997, 0.5282], ["Ga", 0.6649, 0.1659, 0.5278], ["Ga", 0.8338, 0.5001, 0.5284], ["Ga", 0.0004, 0.8344, 0.5284], ["Ga", 0.0008, 0.3342, 0.528], ["N", 0.0, 0.5, 0.5149], ["N", 0.1667, 0.8333, 0.5149], ["N", 0.0, 0.0, 0.5149], ["N", 0.1667, 0.3333, 0.5149], ["N", 0.3333, 0.6667, 0.5149], ["N", 0.3333, 0.1667, 0.5149], ["N", 0.5, 0.5, 0.5149], ["N", 0.6667, 0.8333, 0.5149], ["N", 0.5, 0.0, 0.5149], ["N", 0.6667, 0.3333, 0.5149], ["N", 0.8333, 0.6667, 0.5149], ["N", 0.8333, 0.1667, 0.5149], ["Ga", 0.0, 0.5, 0.4743], ["Ga", 0.1667, 0.8333, 0.4743], ["Ga", 0.0, 0.0, 0.4743], ["Ga", 0.1667, 0.3333, 0.4743], ["Ga", 0.3333, 0.6667, 0.4743], ["Ga", 0.3333, 0.1667, 0.4743], ["Ga", 0.5, 0.5, 0.4743], ["Ga", 0.6667, 0.8333, 0.4743], ["Ga", 0.5, 0.0, 0.4743], ["Ga", 0.6667, 0.3333, 0.4743], ["Ga", 0.8333, 0.6667, 0.4743], ["Ga", 0.8333, 0.1667, 0.4743], ["N", 0.1667, 0.6667, 0.461], ["N", 0.3333, 1.0, 0.461], ["N", 0.1667, 0.1667, 0.461], ["N", 0.3333, 0.5, 0.461], ["N", 0.5, 0.8333, 0.461], ["N", 0.5, 0.3333, 0.461], ["N", 0.6667, 0.6667, 0.461], ["N", 0.8333, 1.0, 0.461], ["N", 0.6667, 0.1667, 0.461], ["N", 0.8333, 0.5, 0.461], ["N", 0.0, 0.8333, 0.461], ["N", 1.0, 0.3333, 0.461], ["Ga", 0.1667, 0.6667, 0.4204], ["Ga", 0.3333, 1.0, 0.4204], ["Ga", 0.1667, 0.1667, 0.4204], ["Ga", 0.3333, 0.5, 0.4204], ["Ga", 0.5, 0.8333, 0.4204], ["Ga", 0.5, 0.3333, 0.4204], ["Ga", 0.6667, 0.6667, 0.4204], ["Ga", 0.8333, 1.0, 0.4204], ["Ga", 0.6667, 0.1667, 0.4204], ["Ga", 0.8333, 0.5, 0.4204], ["Ga", 0.0, 0.8333, 0.4204], ["Ga", 1.0, 0.3333, 0.4204], ["N", 0.0, 0.5, 0.4071], ["N", 0.1667, 0.8333, 0.4071], ["N", 0.0, 0.0, 0.4071], ["N", 0.1667, 0.3333, 0.4071], ["N", 0.3333, 0.6667, 0.4071], ["N", 0.3333, 0.1667, 0.4071], ["N", 0.5, 0.5, 0.4071], ["N", 0.6667, 0.8333, 0.4071], ["N", 0.5, 0.0, 0.4071], ["N", 0.6667, 0.3333, 0.4071], ["N", 0.8333, 0.6667, 0.4071], ["N", 0.8333, 0.1667, 0.4071], ["Ga", 0.0, 0.5, 0.3665], ["Ga", 0.1667, 0.8333, 0.3665], ["Ga", 0.0, 0.0, 0.3665], ["Ga", 0.1667, 0.3333, 0.3665], ["Ga", 0.3333, 0.6667, 0.3665], ["Ga", 0.3333, 0.1667, 0.3665], ["Ga", 0.5, 0.5, 0.3665], ["Ga", 0.6667, 0.8333, 0.3665], ["Ga", 0.5, 0.0, 0.3665], ["Ga", 0.6667, 0.3333, 0.3665], ["Ga", 0.8333, 0.6667, 0.3665], ["Ga", 0.8333, 0.1667, 0.3665], ["N", 0.1667, 0.6667, 0.3533], ["N", 0.3333, 1.0, 0.3533], ["N", 0.1667, 0.1667, 0.3533], ["N", 0.3333, 0.5, 0.3533], ["N", 0.5, 0.8333, 0.3533], ["N", 0.5, 0.3333, 0.3533], ["N", 0.6667, 0.6667, 0.3533], ["N", 0.8333, 1.0, 0.3533], ["N", 0.6667, 0.1667, 0.3533], ["N", 0.8333, 0.5, 0.3533], ["N", 0.0, 0.8333, 0.3533], ["N", 1.0, 0.3333, 0.3533], ["H", 0.3333, 1.0, 0.3321], ["H", 0.1667, 0.1667, 0.3321], ["H", 0.3333, 0.5, 0.3321], ["H", 0.5, 0.8333, 0.3321], ["H", 0.6667, 0.6667, 0.3321], ["H", 0.6667, 0.1667, 0.3321], ["H", 0.8333, 0.5, 0.3321], ["H", 0.0, 0.8333, 0.3321], ["H", 1.0, 0.3333, 0.3321], ["Ga", 0.9993, 0.5005, 0.9965], ["Ga", 0.1762, 0.8427, 0.9979], ["Ga", 0.0009, 0.9987, 0.0073], ["Ga", 0.1682, 0.3363, 0.9997], ["Ga", 0.3329, 0.6689, 0.0068], ["Ga", 0.3345, 0.1746, 0.0002], ["Ga", 0.5048, 0.5045, 0.9982], ["Ga", 0.6664, 0.8395, 0.9991], ["Ga", 0.5099, 0.0177, 0.9992], ["Ga", 0.6521, 0.3029, 0.9963], ["Ga", 0.8292, 0.6648, 0.9984], ["Ga", 0.8434, 0.1745, 0.0016], ["N", 0.1649, 0.6693, 0.0128], ["N", 0.3367, 0.0076, 0.0135], ["N", 0.1654, 0.1693, 0.014], ["N", 0.3371, 0.5021, 0.0132], ["N", 0.4993, 0.8406, 0.0124], ["N", 0.5054, 0.338, 0.0122], ["N", 0.6685, 0.6729, 0.0124], ["N", 0.8348, 0.0011, 0.0138], ["N", 0.6785, 0.1667, 0.0166], ["N", 0.8253, 0.4921, 0.0096], ["N", 0.0005, 0.8299, 0.0129], ["N", 0.0082, 0.3435, 0.0139], ["Ga", 0.1639, 0.6664, 0.0539], ["Ga", 0.3338, 0.0007, 0.0535], ["Ga", 0.1684, 0.1685, 0.0548], ["Ga", 0.3342, 0.4987, 0.0544], ["Ga", 0.5017, 0.8367, 0.0541], ["Ga", 0.5023, 0.3343, 0.0531], ["Ga", 0.6672, 0.6672, 0.0532], ["Ga", 0.8319, 0.0005, 0.0547], ["Ga", 0.6679, 0.1676, 0.0552], ["Ga", 0.8313, 0.4971, 0.0518], ["Ga", 1.0, 0.8306, 0.0542], ["Ga", 0.001, 0.3354, 0.0538], ["N", 0.0, 0.5, 0.0672], ["N", 0.1667, 0.8333, 0.0672], ["N", 0.0, 0.0, 0.0672], ["N", 0.1667, 0.3333, 0.0672], ["N", 0.3333, 0.6667, 0.0672], ["N", 0.3333, 0.1667, 0.0672], ["N", 0.5, 0.5, 0.0672], ["N", 0.6667, 0.8333, 0.0672], ["N", 0.5, 0.0, 0.0672], ["N", 0.6667, 0.3333, 0.0672], ["N", 0.8333, 0.6667, 0.0672], ["N", 0.8333, 0.1667, 0.0672], ["Ga", 0.0, 0.5, 0.1078], ["Ga", 0.1667, 0.8333, 0.1078], ["Ga", 0.0, 0.0, 0.1078], ["Ga", 0.1667, 0.3333, 0.1078], ["Ga", 0.3333, 0.6667, 0.1078], ["Ga", 0.3333, 0.1667, 0.1078], ["Ga", 0.5, 0.5, 0.1078], ["Ga", 0.6667, 0.8333, 0.1078], ["Ga", 0.5, 0.0, 0.1078], ["Ga", 0.6667, 0.3333, 0.1078], ["Ga", 0.8333, 0.6667, 0.1078], ["Ga", 0.8333, 0.1667, 0.1078], ["N", 0.1667, 0.6667, 0.121], ["N", 0.3333, 1.0, 0.121], ["N", 0.1667, 0.1667, 0.121], ["N", 0.3333, 0.5, 0.121], ["N", 0.5, 0.8333, 0.121], ["N", 0.5, 0.3333, 0.121], ["N", 0.6667, 0.6667, 0.121], ["N", 0.8333, 1.0, 0.121], ["N", 0.6667, 0.1667, 0.121], ["N", 0.8333, 0.5, 0.121], ["N", 0.0, 0.8333, 0.121], ["N", 1.0, 0.3333, 0.121], ["Ga", 0.1667, 0.6667, 0.1616], ["Ga", 0.3333, 1.0, 0.1616], ["Ga", 0.1667, 0.1667, 0.1616], ["Ga", 0.3333, 0.5, 0.1616], ["Ga", 0.5, 0.8333, 0.1616], ["Ga", 0.5, 0.3333, 0.1616], ["Ga", 0.6667, 0.6667, 0.1616], ["Ga", 0.8333, 1.0, 0.1616], ["Ga", 0.6667, 0.1667, 0.1616], ["Ga", 0.8333, 0.5, 0.1616], ["Ga", 0.0, 0.8333, 0.1616], ["Ga", 1.0, 0.3333, 0.1616], ["N", 0.0, 0.5, 0.1749], ["N", 0.1667, 0.8333, 0.1749], ["N", 0.0, 0.0, 0.1749], ["N", 0.1667, 0.3333, 0.1749], ["N", 0.3333, 0.6667, 0.1749], ["N", 0.3333, 0.1667, 0.1749], ["N", 0.5, 0.5, 0.1749], ["N", 0.6667, 0.8333, 0.1749], ["N", 0.5, 0.0, 0.1749], ["N", 0.6667, 0.3333, 0.1749], ["N", 0.8333, 0.6667, 0.1749], ["N", 0.8333, 0.1667, 0.1749], ["Ga", 0.0, 0.5, 0.2155], ["Ga", 0.1667, 0.8333, 0.2155], ["Ga", 0.0, 0.0, 0.2155], ["Ga", 0.1667, 0.3333, 0.2155], ["Ga", 0.3333, 0.6667, 0.2155], ["Ga", 0.3333, 0.1667, 0.2155], ["Ga", 0.5, 0.5, 0.2155], ["Ga", 0.6667, 0.8333, 0.2155], ["Ga", 0.5, 0.0, 0.2155], ["Ga", 0.6667, 0.3333, 0.2155], ["Ga", 0.8333, 0.6667, 0.2155], ["Ga", 0.8333, 0.1667, 0.2155], ["N", 0.1667, 0.6667, 0.2288], ["N", 0.3333, 1.0, 0.2288], ["N", 0.1667, 0.1667, 0.2288], ["N", 0.3333, 0.5, 0.2288], ["N", 0.5, 0.8333, 0.2288], ["N", 0.5, 0.3333, 0.2288], ["N", 0.6667, 0.6667, 0.2288], ["N", 0.8333, 1.0, 0.2288], ["N", 0.6667, 0.1667, 0.2288], ["N", 0.8333, 0.5, 0.2288], ["N", 0.0, 0.8333, 0.2288], ["N", 1.0, 0.3333, 0.2288], ["H", 0.3333, 1.0, 0.2499], ["H", 0.1667, 0.1667, 0.2499], ["H", 0.3333, 0.5, 0.2499], ["H", 0.5, 0.8333, 0.2499], ["H", 0.6667, 0.6667, 0.2499], ["H", 0.6667, 0.1667, 0.2499], ["H", 0.8333, 0.5, 0.2499], ["H", 0.0, 0.8333, 0.2499], ["H", 1.0, 0.3333, 0.2499], ["O", 0.8361, 0.6715, 0.6203], ["N", 0.948, 0.8356, 0.7562], ["O", 0.9996, 0.6262, 0.6791], ["O", 0.8047, 0.919, 0.7176], ["O", 0.8848, 0.2114, 0.912], ["N", 0.2103, 0.223, 0.7906], ["Hf", 0.6843, 0.3711, 0.7017], ["Dy", 0.1038, 0.9671, 0.7883], ["N", 0.8109, 0.3287, 0.7244], ["Dy", 0.9668, 0.1817, 0.6435], ["O", 0.6619, 0.4865, 0.6686], ["N", 0.5637, 0.1348, 0.9662], ["Dy", 0.3637, 0.0598, 0.9415], ["O", 0.1908, 0.5182, 0.671], ["N", 0.1845, 0.8568, 0.9594], ["N", 0.2633, 0.3141, 0.7336], ["O", 0.571, 0.8378, 0.7699], ["Dy", 0.9379, 0.0908, 0.8838], ["O", 0.6449, 0.3661, 0.7857], ["Dy", 0.1543, 0.6545, 0.7671], ["Hf", 0.6657, 0.1674, 0.643], ["O", 0.5074, 0.3077, 0.7229], ["O", 0.7324, 0.5777, 0.7208], ["Dy", 0.5777, 0.5302, 0.8611], ["Hf", 0.5982, 0.904, 0.8707], ["Dy", 0.9044, 0.5385, 0.8253], ["O", 0.9322, 0.5619, 0.7797], ["Hf", 0.1781, 0.2063, 0.6989], ["O", 0.4859, 0.4907, 0.6216], ["N", 0.2447, 0.9466, 0.8583], ["Dy", 0.0162, 0.4476, 0.6997], ["O", 0.1758, 0.3451, 0.9616], ["O", 0.1244, 0.484, 0.742], ["Hf", 0.8262, 0.8463, 0.8339], ["O", 0.5354, 0.541, 0.9036], ["O", 0.4911, 0.2847, 0.8433], ["O", 0.3433, 0.664, 0.6234], ["N", 0.331, 0.3438, 0.6739], ["O", 0.5179, 0.0129, 0.8423], ["Hf", 0.3079, 0.8223, 0.8372], ["Hf", 0.3155, 0.4863, 0.6474], ["Dy", 0.5187, 0.8495, 0.6502], ["O", 0.8279, 0.2001, 0.6173], ["O", 0.5366, 0.0173, 0.9015], ["O", 0.0258, 0.5242, 0.62], ["Hf", 0.0273, 0.3531, 0.939], ["O", 0.3686, 0.1995, 0.9076], ["Dy", 0.2114, 0.5099, 0.8657], ["O", 0.5417, 0.19, 0.6759], ["O", 0.0016, 0.8142, 0.8211], ["O", 0.8037, 0.63, 0.8516], ["O", 0.312, 0.1514, 0.62], ["O", 0.0162, 0.72, 0.9038], ["Dy", 0.8545, 0.5089, 0.6425], ["Dy", 0.4771, 0.4932, 0.7108], ["O", 0.8411, 0.6913, 0.959], ["O", 0.7047, 0.8955, 0.9051], ["Dy", 0.368, 0.9984, 0.7044], ["Dy", 0.9009, 0.1895, 0.821], ["O", 0.9257, 0.0053, 0.8044], ["Dy", 0.4426, 0.1142, 0.8749], ["O", 0.3696, 0.4783, 0.8396], ["Hf", 0.0152, 0.6929, 0.9432], ["O", 0.3323, 0.7575, 0.7976], ["N", 0.7861, 0.0168, 0.8513], ["O", 0.6603, 0.8261, 0.6209], ["O", 0.4979, 0.6414, 0.6719], ["Dy", 0.8018, 0.9287, 0.764], ["O", 0.876, 0.1919, 0.9644], ["Hf", 0.5773, 0.1941, 0.8125], ["O", 0.3881, 0.7429, 0.8636], ["Hf", 0.4746, 0.9553, 0.7666], ["O", 0.327, 0.2052, 0.9632], ["N", 0.1522, 0.0082, 0.6915], ["O", 0.0804, 0.2625, 0.853], ["Hf", 0.0467, 0.7937, 0.865], ["N", 0.5125, 0.0088, 0.6231], ["O", 0.7902, 0.312, 0.8285], ["Dy", 0.4987, 0.6613, 0.7973], ["O", 0.9555, 0.9138, 0.8693], ["O", 0.823, 0.334, 0.6697], ["O", 0.7164, 0.0407, 0.6662], ["O", 0.1631, 0.338, 0.6221], ["O", 0.9922, 0.0206, 0.6228], ["Dy", 0.354, 0.3713, 0.9312], ["N", 0.4004, 0.0795, 0.7881], ["Dy", 0.6938, 0.056, 0.9365], ["Dy", 0.6669, 0.706, 0.9344], ["O", 0.9224, 0.1644, 0.754], ["O", 0.558, 0.0352, 0.7296], ["O", 0.1571, 0.8308, 0.6203], ["O", 0.0052, 0.223, 0.6899], ["O", 0.3485, 0.8531, 0.6749], ["Dy", 0.1471, 0.9873, 0.6425], ["O", 0.7195, 0.7313, 0.7976], ["O", 0.676, 0.117, 0.7877], ["O", 0.6618, 0.3316, 0.6205], ["O", 0.5077, 0.5324, 0.9606], ["N", 0.1101, 0.6442, 0.8477], ["Dy", 0.419, 0.2872, 0.7653], ["O", 0.1855, 0.4215, 0.9082], ["O", 0.0391, 0.3793, 0.7936], ["N", 0.0097, 0.5126, 0.9568], ["O", 0.2862, 0.8513, 0.7448], ["O", 0.5103, 0.5257, 0.7645], ["Dy", 0.8339, 0.3266, 0.7684], ["Dy", 0.6658, 0.6627, 0.6428], ["Dy", 0.7761, 0.1033, 0.7095], ["O", 0.6187, 0.7411, 0.8478], ["Dy", 0.7544, 0.5993, 0.7664], ["O", 0.6625, 0.8643, 0.9616], ["Dy", 0.4727, 0.3035, 0.6459], ["Dy", 0.1804, 0.6918, 0.6491], ["Hf", 0.1206, 0.306, 0.7632], ["Dy", 0.9301, 0.8187, 0.712], ["Dy", 0.2644, 0.2551, 0.834]]}, "structure_after_r2scan": {"lattice_angstrom": [[9.567, 5.524, 0.0], [-9.567, 5.524, 0.0], [0.0, 0.0, 48.205]], "sites_fractional": [["Ga", 0.0023, 0.497, 0.5817], ["Ga", 0.1639, 0.8311, 0.5822], ["Ga", 0.9949, 0.0061, 0.5843], ["Ga", 0.1686, 0.3329, 0.581], ["Ga", 0.3342, 0.6658, 0.5834], ["Ga", 0.327, 0.1594, 0.5817], ["Ga", 0.4985, 0.4973, 0.5823], ["Ga", 0.6631, 0.831, 0.5831], ["Ga", 0.496, 0.9964, 0.5847], ["Ga", 0.6639, 0.3285, 0.5814], ["Ga", 0.8348, 0.6679, 0.5823], ["Ga", 0.8271, 0.1645, 0.5797], ["N", 0.168, 0.666, 0.5692], ["N", 0.3307, 0.9958, 0.5689], ["N", 0.1639, 0.1647, 0.5685], ["N", 0.3351, 0.5012, 0.5689], ["N", 0.4977, 0.8309, 0.5693], ["N", 0.4962, 0.3298, 0.5695], ["N", 0.6653, 0.6637, 0.5693], ["N", 0.8284, 0.9969, 0.569], ["N", 0.6605, 0.1634, 0.5678], ["N", 0.8331, 0.4983, 0.5694], ["N", 0.9985, 0.838, 0.5698], ["N", 0.0, 0.3304, 0.5682], ["Ga", 0.1676, 0.6671, 0.5286], ["Ga", 0.3337, 0.9993, 0.5286], ["Ga", 0.1659, 0.1658, 0.5283], ["Ga", 0.334, 0.501, 0.5284], ["Ga", 0.4997, 0.8334, 0.529], ["Ga", 0.4993, 0.3328, 0.5285], ["Ga", 0.6665, 0.6665, 0.5287], ["Ga", 0.8329, 0.999, 0.5284], ["Ga", 0.6649, 0.1656, 0.528], ["Ga", 0.8333, 0.4999, 0.5286], ["Ga", 0.0001, 0.8348, 0.5289], ["Ga", 0.0003, 0.3332, 0.528], ["N", 0.0, 0.5, 0.5149], ["N", 0.1667, 0.8333, 0.5149], ["N", 0.0, 0.0, 0.5149], ["N", 0.1667, 0.3333, 0.5149], ["N", 0.3333, 0.6667, 0.5149], ["N", 0.3333, 0.1667, 0.5149], ["N", 0.5, 0.5, 0.5149], ["N", 0.6667, 0.8333, 0.5149], ["N", 0.5, 0.0, 0.5149], ["N", 0.6667, 0.3333, 0.5149], ["N", 0.8333, 0.6667, 0.5149], ["N", 0.8333, 0.1667, 0.5149], ["Ga", 0.0, 0.5, 0.4743], ["Ga", 0.1667, 0.8333, 0.4743], ["Ga", 0.0, 0.0, 0.4743], ["Ga", 0.1667, 0.3333, 0.4743], ["Ga", 0.3333, 0.6667, 0.4743], ["Ga", 0.3333, 0.1667, 0.4743], ["Ga", 0.5, 0.5, 0.4743], ["Ga", 0.6667, 0.8333, 0.4743], ["Ga", 0.5, 0.0, 0.4743], ["Ga", 0.6667, 0.3333, 0.4743], ["Ga", 0.8333, 0.6667, 0.4743], ["Ga", 0.8333, 0.1667, 0.4743], ["N", 0.1667, 0.6667, 0.461], ["N", 0.3333, 1.0, 0.461], ["N", 0.1667, 0.1667, 0.461], ["N", 0.3333, 0.5, 0.461], ["N", 0.5, 0.8333, 0.461], ["N", 0.5, 0.3333, 0.461], ["N", 0.6667, 0.6667, 0.461], ["N", 0.8333, 1.0, 0.461], ["N", 0.6667, 0.1667, 0.461], ["N", 0.8333, 0.5, 0.461], ["N", 0.0, 0.8333, 0.461], ["N", 1.0, 0.3333, 0.461], ["Ga", 0.1667, 0.6667, 0.4204], ["Ga", 0.3333, 1.0, 0.4204], ["Ga", 0.1667, 0.1667, 0.4204], ["Ga", 0.3333, 0.5, 0.4204], ["Ga", 0.5, 0.8333, 0.4204], ["Ga", 0.5, 0.3333, 0.4204], ["Ga", 0.6667, 0.6667, 0.4204], ["Ga", 0.8333, 1.0, 0.4204], ["Ga", 0.6667, 0.1667, 0.4204], ["Ga", 0.8333, 0.5, 0.4204], ["Ga", 0.0, 0.8333, 0.4204], ["Ga", 1.0, 0.3333, 0.4204], ["N", 0.0, 0.5, 0.4071], ["N", 0.1667, 0.8333, 0.4071], ["N", 0.0, 0.0, 0.4071], ["N", 0.1667, 0.3333, 0.4071], ["N", 0.3333, 0.6667, 0.4071], ["N", 0.3333, 0.1667, 0.4071], ["N", 0.5, 0.5, 0.4071], ["N", 0.6667, 0.8333, 0.4071], ["N", 0.5, 0.0, 0.4071], ["N", 0.6667, 0.3333, 0.4071], ["N", 0.8333, 0.6667, 0.4071], ["N", 0.8333, 0.1667, 0.4071], ["Ga", 0.0, 0.5, 0.3665], ["Ga", 0.1667, 0.8333, 0.3665], ["Ga", 0.0, 0.0, 0.3665], ["Ga", 0.1667, 0.3333, 0.3665], ["Ga", 0.3333, 0.6667, 0.3665], ["Ga", 0.3333, 0.1667, 0.3665], ["Ga", 0.5, 0.5, 0.3665], ["Ga", 0.6667, 0.8333, 0.3665], ["Ga", 0.5, 0.0, 0.3665], ["Ga", 0.6667, 0.3333, 0.3665], ["Ga", 0.8333, 0.6667, 0.3665], ["Ga", 0.8333, 0.1667, 0.3665], ["N", 0.1667, 0.6667, 0.3533], ["N", 0.3333, 1.0, 0.3533], ["N", 0.1667, 0.1667, 0.3533], ["N", 0.3333, 0.5, 0.3533], ["N", 0.5, 0.8333, 0.3533], ["N", 0.5, 0.3333, 0.3533], ["N", 0.6667, 0.6667, 0.3533], ["N", 0.8333, 1.0, 0.3533], ["N", 0.6667, 0.1667, 0.3533], ["N", 0.8333, 0.5, 0.3533], ["N", 0.0, 0.8333, 0.3533], ["N", 1.0, 0.3333, 0.3533], ["H", 0.3333, 1.0, 0.3321], ["H", 0.1667, 0.1667, 0.3321], ["H", 0.3333, 0.5, 0.3321], ["H", 0.5, 0.8333, 0.3321], ["H", 0.6667, 0.6667, 0.3321], ["H", 0.6667, 0.1667, 0.3321], ["H", 0.8333, 0.5, 0.3321], ["H", 0.0, 0.8333, 0.3321], ["H", 1.0, 0.3333, 0.3321], ["Ga", 0.999, 0.498, 0.9961], ["Ga", 0.1757, 0.8406, 0.9974], ["Ga", 0.0009, 0.998, 0.0068], ["Ga", 0.1678, 0.3346, 0.9994], ["Ga", 0.3324, 0.6679, 0.0062], ["Ga", 0.3338, 0.1721, 0.9995], ["Ga", 0.5042, 0.5025, 0.998], ["Ga", 0.6659, 0.8373, 0.9987], ["Ga", 0.5101, 0.017, 0.9988], ["Ga", 0.6518, 0.3013, 0.9957], ["Ga", 0.8297, 0.6635, 0.998], ["Ga", 0.8426, 0.1723, 0.0012], ["N", 0.1643, 0.6674, 0.0127], ["N", 0.3364, 0.0059, 0.0133], ["N", 0.1659, 0.1682, 0.0138], ["N", 0.3368, 0.5012, 0.013], ["N", 0.4994, 0.8393, 0.0123], ["N", 0.5046, 0.3358, 0.012], ["N", 0.6685, 0.671, 0.0122], ["N", 0.8342, 0.9992, 0.0136], ["N", 0.6785, 0.1661, 0.0163], ["N", 0.8257, 0.4913, 0.0095], ["N", 0.0004, 0.8294, 0.0127], ["N", 0.0075, 0.3411, 0.0137], ["Ga", 0.1639, 0.6662, 0.0537], ["Ga", 0.3338, 0.0007, 0.0533], ["Ga", 0.1684, 0.1684, 0.0546], ["Ga", 0.3341, 0.4987, 0.0541], ["Ga", 0.5015, 0.8366, 0.0538], ["Ga", 0.5022, 0.334, 0.0527], ["Ga", 0.6673, 0.667, 0.053], ["Ga", 0.8318, 0.0003, 0.0544], ["Ga", 0.668, 0.1677, 0.0549], ["Ga", 0.8311, 0.4968, 0.0515], ["Ga", 0.9999, 0.8305, 0.0539], ["Ga", 0.001, 0.3353, 0.0536], ["N", 0.0, 0.5, 0.0672], ["N", 0.1667, 0.8333, 0.0672], ["N", 0.0, 0.0, 0.0672], ["N", 0.1667, 0.3333, 0.0672], ["N", 0.3333, 0.6667, 0.0672], ["N", 0.3333, 0.1667, 0.0672], ["N", 0.5, 0.5, 0.0672], ["N", 0.6667, 0.8333, 0.0672], ["N", 0.5, 0.0, 0.0672], ["N", 0.6667, 0.3333, 0.0672], ["N", 0.8333, 0.6667, 0.0672], ["N", 0.8333, 0.1667, 0.0672], ["Ga", 0.0, 0.5, 0.1078], ["Ga", 0.1667, 0.8333, 0.1078], ["Ga", 0.0, 0.0, 0.1078], ["Ga", 0.1667, 0.3333, 0.1078], ["Ga", 0.3333, 0.6667, 0.1078], ["Ga", 0.3333, 0.1667, 0.1078], ["Ga", 0.5, 0.5, 0.1078], ["Ga", 0.6667, 0.8333, 0.1078], ["Ga", 0.5, 0.0, 0.1078], ["Ga", 0.6667, 0.3333, 0.1078], ["Ga", 0.8333, 0.6667, 0.1078], ["Ga", 0.8333, 0.1667, 0.1078], ["N", 0.1667, 0.6667, 0.121], ["N", 0.3333, 1.0, 0.121], ["N", 0.1667, 0.1667, 0.121], ["N", 0.3333, 0.5, 0.121], ["N", 0.5, 0.8333, 0.121], ["N", 0.5, 0.3333, 0.121], ["N", 0.6667, 0.6667, 0.121], ["N", 0.8333, 1.0, 0.121], ["N", 0.6667, 0.1667, 0.121], ["N", 0.8333, 0.5, 0.121], ["N", 0.0, 0.8333, 0.121], ["N", 1.0, 0.3333, 0.121], ["Ga", 0.1667, 0.6667, 0.1616], ["Ga", 0.3333, 1.0, 0.1616], ["Ga", 0.1667, 0.1667, 0.1616], ["Ga", 0.3333, 0.5, 0.1616], ["Ga", 0.5, 0.8333, 0.1616], ["Ga", 0.5, 0.3333, 0.1616], ["Ga", 0.6667, 0.6667, 0.1616], ["Ga", 0.8333, 1.0, 0.1616], ["Ga", 0.6667, 0.1667, 0.1616], ["Ga", 0.8333, 0.5, 0.1616], ["Ga", 0.0, 0.8333, 0.1616], ["Ga", 1.0, 0.3333, 0.1616], ["N", 0.0, 0.5, 0.1749], ["N", 0.1667, 0.8333, 0.1749], ["N", 0.0, 0.0, 0.1749], ["N", 0.1667, 0.3333, 0.1749], ["N", 0.3333, 0.6667, 0.1749], ["N", 0.3333, 0.1667, 0.1749], ["N", 0.5, 0.5, 0.1749], ["N", 0.6667, 0.8333, 0.1749], ["N", 0.5, 0.0, 0.1749], ["N", 0.6667, 0.3333, 0.1749], ["N", 0.8333, 0.6667, 0.1749], ["N", 0.8333, 0.1667, 0.1749], ["Ga", 0.0, 0.5, 0.2155], ["Ga", 0.1667, 0.8333, 0.2155], ["Ga", 0.0, 0.0, 0.2155], ["Ga", 0.1667, 0.3333, 0.2155], ["Ga", 0.3333, 0.6667, 0.2155], ["Ga", 0.3333, 0.1667, 0.2155], ["Ga", 0.5, 0.5, 0.2155], ["Ga", 0.6667, 0.8333, 0.2155], ["Ga", 0.5, 0.0, 0.2155], ["Ga", 0.6667, 0.3333, 0.2155], ["Ga", 0.8333, 0.6667, 0.2155], ["Ga", 0.8333, 0.1667, 0.2155], ["N", 0.1667, 0.6667, 0.2288], ["N", 0.3333, 1.0, 0.2288], ["N", 0.1667, 0.1667, 0.2288], ["N", 0.3333, 0.5, 0.2288], ["N", 0.5, 0.8333, 0.2288], ["N", 0.5, 0.3333, 0.2288], ["N", 0.6667, 0.6667, 0.2288], ["N", 0.8333, 1.0, 0.2288], ["N", 0.6667, 0.1667, 0.2288], ["N", 0.8333, 0.5, 0.2288], ["N", 0.0, 0.8333, 0.2288], ["N", 1.0, 0.3333, 0.2288], ["H", 0.3333, 1.0, 0.2499], ["H", 0.1667, 0.1667, 0.2499], ["H", 0.3333, 0.5, 0.2499], ["H", 0.5, 0.8333, 0.2499], ["H", 0.6667, 0.6667, 0.2499], ["H", 0.6667, 0.1667, 0.2499], ["H", 0.8333, 0.5, 0.2499], ["H", 0.0, 0.8333, 0.2499], ["H", 1.0, 0.3333, 0.2499], ["O", 0.8315, 0.6605, 0.6207], ["N", 0.9403, 0.8208, 0.7567], ["O", 0.9923, 0.6074, 0.6789], ["O", 0.8045, 0.9114, 0.7182], ["O", 0.8811, 0.2023, 0.9115], ["N", 0.2026, 0.2088, 0.7911], ["Hf", 0.6767, 0.3634, 0.7028], ["Dy", 0.0961, 0.9482, 0.7889], ["N", 0.8078, 0.321, 0.7242], ["Dy", 0.9944, 0.2516, 0.6438], ["O", 0.6623, 0.4745, 0.6685], ["N", 0.565, 0.134, 0.9659], ["Dy", 0.3656, 0.0535, 0.9406], ["O", 0.1581, 0.4751, 0.6656], ["N", 0.1839, 0.8512, 0.9588], ["N", 0.2554, 0.2909, 0.7336], ["O", 0.5625, 0.8146, 0.7687], ["Dy", 0.9327, 0.0769, 0.8835], ["O", 0.6349, 0.3446, 0.7849], ["Dy", 0.1459, 0.6234, 0.7697], ["Hf", 0.6613, 0.1506, 0.6435], ["O", 0.5047, 0.3028, 0.7239], ["O", 0.7251, 0.5702, 0.7209], ["Dy", 0.5702, 0.5147, 0.8613], ["Hf", 0.5951, 0.8905, 0.8701], ["Dy", 0.8972, 0.5234, 0.8255], ["O", 0.9223, 0.5437, 0.7796], ["Hf", 0.1686, 0.1878, 0.6986], ["O", 0.4922, 0.4866, 0.6223], ["N", 0.2416, 0.9343, 0.8573], ["Dy", 0.0154, 0.4388, 0.7007], ["O", 0.1741, 0.3394, 0.9614], ["O", 0.1365, 0.4749, 0.7405], ["Hf", 0.8199, 0.829, 0.834], ["O", 0.531, 0.5321, 0.9039], ["O", 0.4872, 0.27, 0.8427], ["O", 0.3357, 0.6549, 0.6231], ["N", 0.3222, 0.3294, 0.674], ["O", 0.5144, 0.9975, 0.8428], ["Hf", 0.3063, 0.8082, 0.8371], ["Hf", 0.323, 0.4811, 0.6476], ["Dy", 0.5071, 0.8342, 0.65], ["O", 0.8187, 0.1782, 0.6174], ["O", 0.5292, 0.0084, 0.9027], ["O", 0.0135, 0.4951, 0.6197], ["Hf", 0.0243, 0.3442, 0.9385], ["O", 0.364, 0.1913, 0.9069], ["Dy", 0.2095, 0.4975, 0.8652], ["O", 0.5449, 0.1863, 0.6765], ["O", 0.9917, 0.7933, 0.8213], ["O", 0.7925, 0.6103, 0.8515], ["O", 0.3094, 0.1415, 0.62], ["O", 0.0163, 0.7074, 0.9035], ["Dy", 0.8461, 0.4932, 0.6429], ["Dy", 0.4627, 0.4774, 0.7138], ["O", 0.8401, 0.6862, 0.9586], ["O", 0.705, 0.8899, 0.9048], ["Dy", 0.3517, 0.9664, 0.7054], ["Dy", 0.9071, 0.1767, 0.8199], ["O", 0.9205, 0.9859, 0.8045], ["Dy", 0.4375, 0.1019, 0.8747], ["O", 0.3648, 0.4639, 0.8392], ["Hf", 0.0142, 0.6858, 0.9428], ["O", 0.3315, 0.7395, 0.7983], ["N", 0.7831, 0.0044, 0.8505], ["O", 0.65, 0.8071, 0.6208], ["O", 0.4886, 0.6283, 0.6724], ["Dy", 0.7937, 0.9143, 0.7645], ["O", 0.8749, 0.1848, 0.9641], ["Hf", 0.5698, 0.1731, 0.812], ["O", 0.3838, 0.7276, 0.8639], ["Hf", 0.4651, 0.9322, 0.7663], ["O", 0.3255, 0.1971, 0.9624], ["N", 0.1463, 0.9909, 0.6913], ["O", 0.0768, 0.2475, 0.8525], ["Hf", 0.0455, 0.7822, 0.8645], ["N", 0.5048, 0.9968, 0.623], ["O", 0.7909, 0.295, 0.825], ["Dy", 0.4904, 0.6421, 0.7972], ["O", 0.9503, 0.8986, 0.8691], ["O", 0.8398, 0.3158, 0.667], ["O", 0.6829, 0.0163, 0.669], ["O", 0.1851, 0.3456, 0.6191], ["O", 0.9976, 0.0391, 0.6228], ["Dy", 0.3507, 0.3633, 0.9308], ["N", 0.3907, 0.0577, 0.7883], ["Dy", 0.6921, 0.0482, 0.9357], ["Dy", 0.6642, 0.6974, 0.9342], ["O", 0.9159, 0.1532, 0.7568], ["O", 0.5474, 0.0162, 0.7296], ["O", 0.1455, 0.8195, 0.6206], ["O", 0.9987, 0.2087, 0.6907], ["O", 0.3333, 0.8223, 0.6758], ["Dy", 0.1345, 0.9824, 0.6421], ["O", 0.711, 0.7132, 0.7977], ["O", 0.6632, 0.0929, 0.7868], ["O", 0.6577, 0.3193, 0.6207], ["O", 0.5063, 0.5258, 0.9603], ["N", 0.1078, 0.6315, 0.8467], ["Dy", 0.4098, 0.2656, 0.7659], ["O", 0.1816, 0.4083, 0.9078], ["O", 0.0484, 0.3848, 0.7922], ["N", 0.0076, 0.5052, 0.9564], ["O", 0.2761, 0.8243, 0.7451], ["O", 0.4994, 0.5063, 0.7642], ["Dy", 0.8233, 0.3073, 0.769], ["Dy", 0.6683, 0.6581, 0.6452], ["Dy", 0.7696, 0.0902, 0.7091], ["O", 0.6139, 0.7279, 0.8485], ["Dy", 0.7473, 0.5829, 0.7665], ["O", 0.6596, 0.8567, 0.9612], ["Dy", 0.4698, 0.2903, 0.6467], ["Dy", 0.1694, 0.6761, 0.648], ["Hf", 0.1179, 0.2934, 0.763], ["Dy", 0.924, 0.8065, 0.7128], ["Dy", 0.261, 0.2395, 0.8343]]}, "definitions": "The barrier for holes is the channel's valence edge less the insulator's, and that for electrons is the insulator's conduction edge less the channel's. By our own rule, the glass's valence edge passes over one filled level for every 20 anions, which in oxides usually puts it 0.2 to 0.7 eV under the highest, and with nitrogen can put it further. Its conduction edge passes over up to as many empty levels that are spread over fewer than ten atoms.", "run_times": ["r²SCAN and HSE06 on the channel's crystal in our DFT code (4 atoms): 11 s on 16 vCPUs (Intel Xeon).", "melt, quench and vibrations of the glass with PET-MAD, 6 runs (100 atoms): 1,062 to 2,662 s each on 4 vCPUs (AMD EPYC, Intel Xeon).", "r²SCAN relaxation of the glass in our DFT code, 6 runs (100 atoms): 320 to 620 s each on 16 vCPUs (Intel Xeon).", "levels of the glass in our DFT code, once with HSE06 and twice with dielectric-dependent PBE0, 6 runs (100 atoms): 466 to 800 s each on 16 vCPUs (Intel Xeon).", "melt and quench of the insulator on the channel with PET-MAD, 10 runs (284 atoms): 561 to 2,391 s each on 16 vCPUs (AMD EPYC, Intel Xeon).", "r²SCAN relaxation of the stack in our DFT code, 10 runs (374 atoms): 471 to 1,195 s each on 16 vCPUs (Intel Xeon)."]}